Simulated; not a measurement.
{"material": "monolayer phosphorene on VSe₂", "family": "contacts to monolayer semiconductors", "design": {"channel": "phosphorene", "contact": "VSe2", "face": null}, "system": "monolayer phosphorene on VSe₂", "channel": "phosphorene", "contact": "VSe₂", "contact_structure": "1T", "contact_face": "(0001)", "method": "One unstrained sheet on a slab of the contact, relaxed in r²SCAN+rVV10 by our DFT code, with 0.1 eV of Gaussian smearing, from a structure that the learned potential PET-MAD had chosen and relaxed. The free sheet's HSE06 band edges, with spin–orbit shifts from r²SCAN in VASP, are placed by the electrostatic potential at the sheet's innermost atoms. The values are the cells' weighted mean.", "check_against_measurements": {"summary": "Against published spectra of 18 monolayers on clean conductors (such as those of Bruix et al.), hole barriers were 0.20 eV off (root mean square, and 0.64 at worst), and the change from one channel to another 0.13 eV off, while three monolayer transistors' electron barriers (Xing et al. and Liu et al.) were 0.16 to 0.63 eV under the calculated ones. The change from one contact to another is much less sure: in those spectra it was 0.23 eV off, no better than predicting no change (0.20), and in devices, mostly of thicker flakes that were calculated as one sheet, it was 0.34 eV off against 0.42, a gain that rests on one laboratory's series, with only 5 of 14 large calculated changes measured at half their size or more. One more measured contact gave no result, as its relaxation didn't settle. A later comparison, with one spectrum each of MoSSe, WSSe, PtTe₂, phosphorene, arsenene and PbI₂ (such as that of Sakano et al.), was worse: their hole barriers were 0.38 eV off (0.73 for phosphorene), and a change of channel 0.41 eV, against 0.73 for predicting none. Beyond those, only the dichalcogenides of Mo and W, PtSe₂, InSe and GaSe were compared. The other properties, the metallic compounds and most of the other contacts weren't.", "properties": {"electron barrier": {"bar": "missed, with an error of 0.23 eV in a change of contact in spectra, against 0.20 for predicting no change, though it met the bar in devices and, over all the spectra, for a change of channel", "least_change_taken_as_resolved": "0.45 eV"}, "hole barrier": {"bar": "missed, with an error of 0.23 eV in a change of contact in spectra, against 0.20 for predicting no change, though it met the bar in devices and, over all the spectra, for a change of channel", "least_change_taken_as_resolved": "0.45 eV"}}, "failed": {"a barrier's change between two contacts, against spectra": "an error in a change of 0.23 eV, against a bar of 0.40 and 0.20 for predicting no change, though it beat that against devices"}}, "limits": "This is an ideal, clean and static contact to an undoped sheet, unlike a metal that is evaporated straight onto one. The free sheet's edges are moved rigidly, which leaves out the contact's screening of the gap and the mixing of their states. Barriers read from transistors can be far lower. Only pure Fe, Co and Ni have spin, and no charge density wave is looked for, though a contact's free top layer can relax into one. The sheet can shift one thin slab's work function by up to about 0.3 eV.", "definitions": "The electron barrier is the sheet's conduction edge less the Fermi level, and the hole barrier the Fermi level less its valence edge. The spacing is between the two facing planes of atoms. The work of separation parts the two without letting either relax.", "free_sheet": {"structure": "black phosphorus", "lattice_A": [3.287, 4.587], "ionisation_energy_eV": 5.432, "electron_affinity_eV": 3.915}, "values": {"electron_barrier_eV": 1.181, "hole_barrier_eV": 0.336, "work_function_of_slab_underside_eV": 5.2, "vacuum_level_change_on_adding_sheet_eV": -0.074, "rigid_work_of_separation_J_per_m2": 0.318, "spacing_between_outer_planes_A": 3.414}, "cells": [{"contact_thickness": "2 layers", "contact_strains": [0.028, -0.0296], "area_A2": 105.52, "weight": 1, "values": {"electron_barrier_eV": 1.181, "hole_barrier_eV": 0.336, "work_function_of_slab_underside_eV": 5.2, "vacuum_level_change_on_adding_sheet_eV": -0.074, "rigid_work_of_separation_J_per_m2": 0.318, "spacing_between_outer_planes_A": 3.414}, "largest_force_eV_per_A": 0.035, "structure_from_learned_potential": {"cell_A": [[3.287, 4.587, 0.0], [-16.433, 9.173, 0.0], [0.0, 0.0, 29.023]], "symbols": ["P", "P", "P", "P", "P", "P", "P", "P", "P", "P", "P", "P", "P", "P", "P", "P", "P", "P", "P", "P", "P", "P", "P", "P", "P", "P", "P", "P", "Se", "Se", "Se", "Se", "Se", "Se", "Se", "Se", "Se", "Se", "Se", "V", "V", "V", "V", "V", "V", "V", "V", "V", "V", "V", "Se", "Se", "Se", "Se", "Se", "Se", "Se", "Se", "Se", "Se", "Se", "Se", "Se", "Se", "Se", "Se", "Se", "Se", "Se", "Se", "Se", "Se", "V", "V", "V", "V", "V", "V", "V", "V", "V", "V", "V", "Se", "Se", "Se", "Se", "Se", "Se", "Se", "Se", "Se", "Se", "Se"], "positions_A": [[-23.101, 19.017, 21.982], [-21.458, 20.473, 21.961], [-21.456, 21.307, 19.883], [-23.1, 22.774, 19.886], [-19.823, 19.004, 21.986], [-18.171, 20.455, 22.02], [-18.17, 21.28, 19.944], [-19.801, 22.759, 19.911], [-16.521, 14.43, 21.969], [-14.885, 15.898, 21.981], [-14.877, 16.72, 19.9], [-16.535, 18.173, 19.906], [-16.526, 18.995, 21.99], [-14.888, 20.462, 21.972], [-14.887, 21.288, 19.893], [-16.533, 22.753, 19.909], [-13.238, 14.441, 22.023], [-11.589, 15.895, 21.983], [-11.588, 16.729, 19.904], [-13.237, 18.191, 19.888], [-9.951, 9.835, 21.968], [-8.313, 11.3, 21.967], [-8.311, 12.124, 19.887], [-9.954, 13.591, 19.894], [-9.952, 14.426, 21.972], [-8.307, 15.881, 21.977], [-8.32, 16.724, 19.906], [-9.951, 18.203, 19.947], [0.302, 3.248, 16.418], [0.007, -0.087, 16.41], [-2.381, 5.34, 16.42], [-2.686, 1.997, 16.421], [-5.071, 7.428, 16.409], [-5.368, 4.09, 16.414], [-7.766, 9.508, 16.419], [-8.059, 6.166, 16.417], [-10.447, 11.59, 16.418], [-10.748, 8.257, 16.415], [-13.438, 10.344, 16.416], [-1.595, 3.547, 14.863], [1.396, 4.806, 14.863], [-4.268, 5.643, 14.862], [-1.291, 6.886, 14.86], [-6.973, 7.724, 14.862], [-7.259, 4.396, 14.856], [-9.654, 9.81, 14.858], [-9.954, 6.467, 14.862], [-12.34, 11.889, 14.859], [-12.646, 8.559, 14.862], [1.106, 1.472, 14.861], [-0.793, 1.772, 13.313], [-14.238, 12.198, 13.311], [-3.482, 3.859, 13.311], [-0.495, 5.106, 13.312], [-6.167, 5.946, 13.31], [-3.181, 7.195, 13.308], [-8.861, 8.027, 13.311], [-5.873, 9.278, 13.311], [-11.548, 10.112, 13.309], [-11.846, 6.778, 13.311], [-14.536, 8.862, 13.31], [0.299, 3.336, 10.114], [0.0, 0.0, 10.114], [-2.39, 5.42, 10.114], [-2.689, 2.085, 10.114], [-5.079, 7.505, 10.114], [-5.378, 4.17, 10.114], [-7.768, 9.59, 10.114], [-8.067, 6.254, 10.114], [-10.458, 11.675, 10.114], [-10.756, 8.339, 10.114], [-13.445, 10.424, 10.114], [-1.594, 3.614, 8.561], [1.394, 4.864, 8.561], [-4.283, 5.698, 8.561], [-1.295, 6.949, 8.561], [-6.972, 7.783, 8.561], [-7.27, 4.448, 8.561], [-9.661, 9.868, 8.561], [-9.96, 6.532, 8.561], [-12.35, 11.953, 8.561], [-12.649, 8.617, 8.561], [1.096, 1.529, 8.561], [-0.797, 1.807, 7.0], [-14.242, 12.231, 7.0], [-3.486, 3.892, 7.0], [-0.498, 5.142, 7.0], [-6.175, 5.976, 7.0], [-3.187, 7.227, 7.0], [-8.864, 8.061, 7.0], [-5.876, 9.312, 7.0], [-11.553, 10.146, 7.0], [-11.852, 6.81, 7.0], [-14.541, 8.895, 7.0]]}, "structure_after_dft": {"cell_A": [[3.287, 4.587, 0.0], [-16.433, 9.173, 0.0], [0.0, 0.0, 29.023]], "symbols": ["P", "P", "P", "P", "P", "P", "P", "P", "P", "P", "P", "P", "P", "P", "P", "P", "P", "P", "P", "P", "P", "P", "P", "P", "P", "P", "P", "P", "Se", "Se", "Se", "Se", "Se", "Se", "Se", "Se", "Se", "Se", "Se", "V", "V", "V", "V", "V", "V", "V", "V", "V", "V", "V", "Se", "Se", "Se", "Se", "Se", "Se", "Se", "Se", "Se", "Se", "Se", "Se", "Se", "Se", "Se", "Se", "Se", "Se", "Se", "Se", "Se", "Se", "V", "V", "V", "V", "V", "V", "V", "V", "V", "V", "V", "Se", "Se", "Se", "Se", "Se", "Se", "Se", "Se", "Se", "Se", "Se"], "positions_A": [[-23.085, 19.002, 21.937], [-21.442, 20.473, 21.926], [-21.442, 21.298, 19.83], [-23.09, 22.772, 19.822], [-19.805, 18.995, 21.929], [-18.156, 20.459, 21.966], [-18.155, 21.277, 19.873], [-19.788, 22.763, 19.846], [-16.507, 14.422, 21.928], [-14.87, 15.901, 21.936], [-14.864, 16.714, 19.835], [-16.524, 18.173, 19.839], [-16.515, 18.983, 21.942], [-14.878, 20.463, 21.928], [-14.875, 21.274, 19.83], [-16.517, 22.758, 19.832], [-13.225, 14.433, 21.96], [-11.577, 15.898, 21.927], [-11.576, 16.722, 19.83], [-13.225, 18.198, 19.828], [-9.943, 9.826, 21.919], [-8.298, 11.297, 21.932], [-8.296, 12.107, 19.834], [-9.939, 13.584, 19.829], [-9.943, 14.418, 21.922], [-8.299, 15.885, 21.924], [-8.311, 16.713, 19.832], [-9.939, 18.206, 19.865], [0.251, 3.124, 16.455], [-0.005, -0.123, 16.378], [-2.385, 5.269, 16.403], [-2.729, 1.86, 16.467], [-5.073, 7.442, 16.388], [-5.299, 4.079, 16.421], [-7.822, 9.368, 16.458], [-8.09, 6.062, 16.432], [-10.396, 11.555, 16.397], [-10.769, 8.155, 16.418], [-13.392, 10.362, 16.449], [-1.673, 3.221, 14.814], [1.185, 4.605, 14.84], [-4.203, 5.826, 14.916], [-1.294, 6.807, 14.856], [-7.124, 7.583, 14.847], [-7.059, 4.435, 14.883], [-9.691, 9.58, 14.819], [-10.097, 6.172, 14.81], [-12.188, 12.021, 14.909], [-12.613, 8.679, 14.895], [1.212, 1.448, 14.875], [-0.812, 1.609, 13.333], [-14.225, 12.15, 13.313], [-3.486, 3.782, 13.337], [-0.576, 4.964, 13.305], [-6.134, 5.921, 13.279], [-3.152, 7.188, 13.27], [-8.923, 7.866, 13.282], [-5.874, 9.152, 13.345], [-11.534, 10.082, 13.289], [-11.894, 6.677, 13.339], [-14.494, 8.856, 13.273], [0.299, 3.336, 10.173], [0.0, 0.0, 10.173], [-2.39, 5.42, 10.173], [-2.689, 2.085, 10.173], [-5.079, 7.505, 10.173], [-5.378, 4.17, 10.173], [-7.768, 9.59, 10.173], [-8.067, 6.254, 10.173], [-10.458, 11.675, 10.173], [-10.756, 8.339, 10.173], [-13.445, 10.424, 10.173], [-1.594, 3.614, 8.624], [1.394, 4.864, 8.624], [-4.283, 5.698, 8.624], [-1.295, 6.949, 8.624], [-6.972, 7.783, 8.624], [-7.27, 4.448, 8.624], [-9.661, 9.868, 8.624], [-9.96, 6.532, 8.624], [-12.35, 11.953, 8.624], [-12.649, 8.617, 8.624], [1.096, 1.529, 8.624], [-0.797, 1.807, 7.061], [-14.242, 12.231, 7.061], [-3.486, 3.892, 7.061], [-0.498, 5.142, 7.061], [-6.175, 5.976, 7.061], [-3.187, 7.227, 7.061], [-8.864, 8.061, 7.061], [-5.876, 9.312, 7.061], [-11.553, 10.146, 7.061], [-11.852, 6.81, 7.061], [-14.541, 8.895, 7.061]]}}], "notes_on_the_results": {"notes": ["the contact's top layer has distorted, by up to 0.28 Å, as in a charge density wave that fits this cell or by the sheet's pull, while the slab's bottom was held flat, so the barriers and the step in the vacuum level include any change that this makes in the contact", "in the slab's own method the sheet's valence edge lies at −0.10 eV from the Fermi level, so with 0.1 eV of smearing holes enter that band and hold the Fermi level there; the hole barrier uses HSE06's edge with its spin–orbit shift, which lies at −0.24 eV from that one"]}, "run_times": ["starting structure from the learned potential PET-MAD (94 atoms): 28 s on 16 vCPUs (AMD EPYC).", "r²SCAN+rVV10 relaxation in our DFT code (94 atoms): 2,274 s on 16 vCPUs (AMD EPYC).", "r²SCAN+rVV10 single point in our DFT code (94 atoms): 120 s on 60 vCPUs (AMD EPYC).", "r²SCAN+rVV10 single points on the whole and its two parts in our DFT code (94 atoms): 235 s on 16 vCPUs (AMD EPYC)."]}